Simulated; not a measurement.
{"material": "amorphous SiO₂/largely crystalline HfO₂ with an oxide layer of 50% In and 50% Zr", "family": "dipole layers between amorphous silica and largely crystalline hafnia", "design": {"dopant": "Zr", "codopant": "In", "share": 50}, "added_cations_1e14_per_cm2": {"In": 3.63, "Zr": 3.63}, "method": "Learned potentials made this structure. NEP89 quenched the two films, and PET-MAD relaxed them, and then, with every mass set to 25 u, melted the middle of the stack at 5000 K, held it at 3200 K for 4.5 ps, cooled it to 1400 K in 9 ps and then to 100 K, and relaxed it. r²SCAN at 500 eV (PAW, Γ point, dipole correction) then relaxed it for up to 12 steps, towards 0.12 eV/Å. Atoms tagged 0 stayed where the potentials put them, and those tagged 2 moved as one body. The undoped stacks' and crystalline oxides' values were calculated beforehand in the DFT code, with the same PAW files. A threshold shift is the vacuum step of a blank, which is the same stack with a layer of HfO₂, less this stack's.", "check_against_measurements": "This method missed its check: for six elements, differences between mean shifts were 0.32 V off, where 0.25 was allowed and predicting no change gives 0.44. That supports a large change's direction, and not its size. The other quantities are unchecked. No measured shift was compared for In. No measured shift was compared for Zr.", "limits": "There is no silicon channel, gate metal or fixed charge, and the layer was put at the interface by hand. The potentials have no explicit long-range electrostatics. PET-MAD's energies favour large dipoles more than r²SCAN's do, so it probably exaggerates differences between layers. The slab's free faces can set its gap. The melt's height is fixed by an assumed volume for each oxide, which the added thickness mostly repeats.", "note": "This is one small glass. Its step scatters from glass to glass by 0.6 to 1.2 V, depending on the layer, so only the mean of many is a prediction. A state's shares are as the DFT code divides it among the atoms, and another division would give other shares.", "zero_of_the_shifts": "The blank only adds HfO₂ to HfO₂, which should shift nothing, yet its vacuum step lies 0.26 ± 0.05 V from that of the stack with no layer, for an unknown cause. So the zero of these shifts is unsure by about that much, and those from the blank were mostly more negative than the measured ones. This layer's mean shift is negative from the blank and positive from the stack with no layer, so the calculation doesn't show which way it moves a threshold.", "threshold_shift_of_all_cells_V": {"mean": -0.121, "standard_error": 0.066, "cells": 128, "mean_from_the_stack_with_no_layer": 0.144}, "r2SCAN": {"vacuum_step_hafnia_less_silica_eV": -0.966, "slab_gap_eV": 3.248, "highest_filled_state_shares": {"O": 0.95, "Si": 0.0, "Hf": 0.04, "In": 0.0, "Zr": 0.0}, "lowest_empty_state_shares": {"O": 0.46, "Si": 0.03, "Hf": 0.01, "In": 0.47, "Zr": 0.03}, "threshold_shift_V": -0.528, "largest_force_left_eV_per_angstrom": 0.114, "dopants": {"In": {"effective_coordination_number": 4.61, "oxygen_bond_angstrom": 2.107, "share_of_its_oxygens_on_Si": 0.32, "share_of_its_oxygens_on_Hf": 0.68}, "Zr": {"effective_coordination_number": 5.94, "oxygen_bond_angstrom": 2.129, "share_of_its_oxygens_on_Si": 0.24, "share_of_its_oxygens_on_Hf": 0.59}}, "Si_O_Si_bridges": 42, "oxygens_on_one_Si": 12, "O_O_bonds": 0}, "HSE06_on_that_structure": {"vacuum_step_hafnia_less_silica_eV": -1.07, "slab_gap_eV": 4.373}, "structure_from_the_learned_potentials": {"cell_angstrom": [10.5, 10.5, 29.0], "elements": "O Si Si O O Si Si O O Si O O Si O O O O O Si O O O O O O O O O Si O O Si O O O Si Si O O O Si O O O Si O O Si O O Si Si Si O Si O O O O Si O O Si Si Si O Si Si O O O O Hf Hf O Hf Hf O O O Hf Hf O O O O O O O O O O Hf O O O Hf Hf Hf O O O O O O Hf O Hf O O O O O O O O O Hf Hf Hf O O O Hf O O O Hf O O Hf Hf Hf O O Hf O O Hf O O Hf O Hf O In O O O O O In O O In O Zr Zr O Zr O In O Zr O O", "tags": "1000101111101001001100001010101011101111000010000101110001101010001001101211121122121222121222211212211122211212112222212111111212112122221111221111111111111111111111", "positions_angstrom": [[10.24, 10.388, 10.298], [2.773, 7.508, 6.173], [5.548, 6.995, 6.977], [3.584, 1.217, 7.918], [2.74, 1.946, 10.306], [3.217, 6.475, 8.684], [8.846, 4.004, 9.799], [3.229, 5.274, 12.617], [4.718, 0.099, 10.323], [6.212, 0.025, 11.05], [8.525, 2.518, 9.155], [2.497, 7.604, 7.773], [4.263, 2.174, 16.201], [8.548, 8.969, 6.015], [0.393, 4.509, 6.752], [9.963, 9.487, 15.98], [6.854, 7.806, 7.489], [10.115, 5.268, 9.115], [4.075, 1.412, 9.522], [1.918, 10.494, 11.806], [9.142, 8.653, 8.586], [6.147, 5.694, 6.216], [2.276, 0.732, 5.786], [8.913, 0.657, 7.552], [0.844, 2.427, 12.301], [10.33, 0.14, 5.408], [3.336, 1.818, 12.906], [8.212, 4.478, 7.459], [2.174, 1.62, 11.815], [4.796, 1.503, 5.636], [9.479, 3.804, 11.243], [2.027, 4.667, 6.706], [3.136, 6.661, 10.294], [7.727, 10.155, 14.378], [5.363, 2.378, 9.896], [0.05, 9.358, 9.006], [5.799, 3.923, 9.672], [0.37, 8.761, 12.75], [6.38, 0.921, 12.447], [5.243, 6.783, 12.042], [6.69, 4.342, 6.916], [7.545, 0.778, 5.292], [4.416, 7.71, 6.021], [2.776, 3.269, 6.296], [7.574, 1.104, 13.648], [5.593, 3.934, 8.059], [2.401, 5.958, 5.738], [9.656, 5.201, 7.567], [9.346, 6.672, 6.956], [8.897, 1.593, 12.794], [8.824, 0.057, 6.02], [4.059, 5.893, 11.398], [0.729, 9.486, 11.332], [0.993, 8.454, 10.053], [1.202, 10.078, 6.113], [2.55, 5.073, 8.194], [4.798, 6.534, 8.338], [6.432, 9.014, 11.585], [4.756, 4.722, 10.551], [6.364, 1.635, 6.049], [7.289, 4.52, 10.04], [6.475, 1.238, 7.631], [9.809, 2.927, 12.567], [3.366, 1.736, 6.403], [7.773, 1.135, 8.615], [0.888, 9.844, 7.704], [5.99, 8.007, 12.77], [8.456, 7.984, 7.281], [6.737, 3.186, 5.804], [8.058, 1.964, 18.013], [7.342, 0.293, 9.912], [1.851, 8.677, 5.52], [4.637, 3.464, 19.498], [4.526, 2.179, 23.282], [5.093, 2.322, 17.643], [6.298, 0.67, 18.398], [1.25, 3.268, 19.636], [2.775, 1.031, 23.706], [7.866, 9.86, 17.709], [2.793, 7.326, 19.942], [2.773, 10.096, 22.179], [6.278, 10.095, 22.177], [2.704, 9.803, 20.074], [4.525, 3.432, 21.7], [6.224, 2.053, 19.85], [6.278, 8.722, 23.647], [9.776, 8.721, 23.658], [8.036, 8.684, 21.696], [9.557, 7.25, 14.885], [2.773, 6.283, 23.708], [6.15, 7.395, 19.106], [4.526, 0.707, 21.892], [9.773, 4.841, 22.183], [8.025, 5.96, 21.888], [6.276, 1.03, 23.705], [6.363, 9.832, 19.993], [7.821, 3.39, 19.597], [4.525, 7.43, 23.279], [2.782, 6.01, 18.455], [1.017, 8.684, 21.696], [8.028, 3.434, 21.699], [3.808, 7.65, 17.66], [2.993, 2.19, 19.623], [6.278, 4.572, 20.154], [1.024, 0.711, 21.89], [2.772, 4.843, 22.186], [4.524, 5.957, 21.893], [9.809, 0.3, 17.607], [2.838, 4.66, 20.089], [6.277, 3.472, 23.653], [0.525, 1.841, 18.443], [8.028, 0.71, 21.887], [7.553, 4.539, 17.979], [4.556, 10.149, 18.176], [1.024, 3.432, 21.703], [2.771, 8.723, 23.647], [6.275, 6.282, 23.706], [8.028, 2.177, 23.281], [6.275, 4.844, 22.182], [7.979, 8.42, 19.365], [4.526, 8.682, 21.696], [6.134, 8.052, 16.21], [1.065, 9.746, 17.974], [8.174, 3.262, 16.274], [9.612, 7.282, 19.78], [4.296, 3.494, 15.313], [9.785, 4.251, 19.848], [8.027, 7.43, 23.278], [2.566, 9.496, 14.986], [9.771, 3.469, 23.657], [0.902, 3.065, 16.436], [0.92, 8.435, 19.55], [1.022, 7.43, 23.28], [4.635, 6.136, 15.568], [9.772, 6.278, 23.708], [9.776, 10.092, 22.181], [9.775, 1.026, 23.708], [1.023, 5.958, 21.892], [4.473, 8.567, 19.517], [9.663, 9.854, 19.748], [1.632, 4.296, 17.938], [3.218, 5.021, 14.559], [2.775, 3.472, 23.658], [1.024, 2.177, 23.285], [9.844, 1.795, 16.115], [8.447, 5.719, 14.066], [7.292, 2.216, 14.792], [9.828, 4.369, 16.678], [7.257, 5.053, 15.616], [2.256, 6.945, 15.016], [7.24, 7.436, 13.657], [2.627, 0.571, 18.364], [2.681, 1.859, 16.645], [4.602, 5.025, 18.119], [9.677, 5.841, 18.164], [8.204, 7.227, 17.49], [0.798, 8.416, 14.693], [4.035, 8.053, 15.667], [4.881, 0.828, 15.557], [6.214, 6.149, 17.176], [1.596, 4.034, 14.939], [3.97, 0.186, 13.844], [0.999, 6.926, 18.082], [8.054, 8.594, 15.597], [9.448, 3.96, 13.788], [4.896, 8.769, 13.751]]}, "structure_after_r2SCAN": {"cell_angstrom": [10.5, 10.5, 29.0], "elements": "O Si Si O O Si Si O O Si O O Si O O O O O Si O O O O O O O O O Si O O Si O O O Si Si O O O Si O O O Si O O Si O O Si Si Si O Si O O O O Si O O Si Si Si O Si Si O O O O Hf Hf O Hf Hf O O O Hf Hf O O O O O O O O O O Hf O O O Hf Hf Hf O O O O O O Hf O Hf O O O O O O O O O Hf Hf Hf O O O Hf O O O Hf O O Hf Hf Hf O O Hf O O Hf O O Hf O Hf O In O O O O O In O O In O Zr Zr O Zr O In O Zr O O", "tags": "1000101111101001001100001010101011101111000010000101110001101010001001101211121122121222121222211212211122211212112222212111111212112122221111221111111111111111111111", "positions_angstrom": [[10.279, 10.394, 10.282], [2.773, 7.508, 6.173], [5.548, 6.995, 6.977], [3.584, 1.217, 7.918], [2.685, 1.917, 10.229], [3.217, 6.475, 8.684], [8.817, 4.016, 9.786], [3.1, 5.244, 12.422], [4.656, 0.013, 10.178], [6.143, -0.122, 10.879], [8.517, 2.512, 9.169], [2.497, 7.604, 7.773], [4.21, 2.084, 15.804], [8.548, 8.969, 6.015], [0.393, 4.509, 6.752], [9.895, 9.398, 15.681], [6.854, 7.806, 7.489], [10.115, 5.268, 9.115], [4.045, 1.391, 9.496], [1.984, 10.42, 11.726], [9.142, 8.653, 8.586], [6.147, 5.694, 6.216], [2.276, 0.732, 5.786], [8.913, 0.657, 7.552], [0.687, 2.244, 12.146], [10.33, 0.14, 5.408], [3.229, 1.846, 12.817], [8.212, 4.478, 7.459], [2.102, 1.579, 11.722], [4.796, 1.503, 5.636], [9.428, 3.856, 11.25], [2.027, 4.667, 6.706], [3.13, 6.731, 10.269], [7.661, 10.047, 14.119], [5.35, 2.324, 9.894], [0.05, 9.358, 9.006], [5.77, 3.874, 9.66], [0.346, 8.717, 12.664], [6.19, 0.736, 12.293], [5.294, 6.595, 11.923], [6.69, 4.342, 6.916], [7.545, 0.778, 5.292], [4.416, 7.71, 6.021], [2.776, 3.269, 6.296], [7.426, 0.98, 13.424], [5.593, 3.934, 8.059], [2.401, 5.958, 5.738], [9.656, 5.201, 7.567], [9.346, 6.672, 6.956], [8.696, 1.5, 12.511], [8.824, 0.057, 6.02], [4.025, 5.844, 11.289], [0.75, 9.442, 11.286], [0.98, 8.415, 10.009], [1.202, 10.078, 6.113], [2.55, 5.073, 8.194], [4.798, 6.534, 8.338], [6.403, 8.841, 11.285], [4.63, 4.649, 10.419], [6.364, 1.635, 6.049], [7.246, 4.501, 10.041], [6.475, 1.238, 7.631], [9.682, 2.784, 12.451], [3.366, 1.736, 6.403], [7.773, 1.135, 8.615], [0.888, 9.844, 7.704], [6.011, 7.892, 12.533], [8.456, 7.984, 7.281], [6.737, 3.186, 5.804], [8.043, 1.865, 17.619], [7.338, 0.237, 9.856], [1.851, 8.677, 5.52], [4.577, 3.395, 19.066], [4.463, 2.131, 22.836], [5.012, 2.239, 17.252], [6.241, 0.602, 17.964], [1.191, 3.227, 19.198], [2.712, 0.982, 23.26], [7.8, 9.768, 17.311], [2.714, 7.271, 19.526], [2.71, 10.048, 21.732], [6.215, 10.047, 21.73], [2.66, 9.755, 19.638], [4.462, 3.384, 21.254], [6.168, 1.986, 19.42], [6.215, 8.674, 23.2], [9.713, 8.673, 23.212], [7.974, 8.636, 21.249], [9.584, 7.101, 14.662], [2.71, 6.235, 23.261], [6.108, 7.323, 18.738], [4.463, 0.659, 21.445], [9.71, 4.793, 21.736], [7.962, 5.912, 21.441], [6.214, 0.982, 23.259], [6.303, 9.781, 19.564], [7.759, 3.315, 19.161], [4.462, 7.381, 22.832], [2.714, 5.956, 18.032], [0.954, 8.635, 21.249], [7.965, 3.386, 21.252], [3.807, 7.564, 17.31], [2.923, 2.138, 19.183], [6.22, 4.51, 19.709], [0.962, 0.663, 21.443], [2.709, 4.795, 21.739], [4.461, 5.909, 21.446], [9.722, 0.268, 17.243], [2.765, 4.612, 19.652], [6.214, 3.423, 23.207], [0.453, 1.799, 18.033], [7.964, 0.662, 21.44], [7.436, 4.411, 17.535], [4.513, 10.064, 17.742], [0.961, 3.384, 21.256], [2.708, 8.675, 23.2], [6.212, 6.234, 23.259], [7.964, 2.129, 22.834], [6.212, 4.796, 21.736], [7.917, 8.352, 18.976], [4.463, 8.634, 21.249], [6.104, 7.986, 15.88], [1.02, 9.713, 17.56], [8.13, 3.211, 15.853], [9.587, 7.256, 19.359], [4.283, 3.435, 14.977], [9.724, 4.224, 19.416], [7.964, 7.381, 22.832], [2.568, 9.392, 14.693], [9.708, 3.421, 23.21], [0.829, 2.981, 16.026], [0.882, 8.396, 19.123], [0.959, 7.382, 22.833], [4.666, 6.084, 15.203], [9.709, 6.23, 23.261], [9.713, 10.043, 21.734], [9.712, 0.978, 23.261], [0.96, 5.91, 21.445], [4.428, 8.5, 19.104], [9.602, 9.832, 19.341], [1.598, 4.239, 17.493], [3.165, 4.96, 14.331], [2.712, 3.424, 23.212], [0.961, 2.128, 22.838], [9.789, 1.7, 15.694], [8.486, 5.64, 13.762], [7.11, 2.099, 14.528], [9.783, 4.287, 16.339], [7.204, 4.993, 15.21], [2.246, 6.828, 14.892], [7.307, 7.388, 13.378], [2.601, 0.512, 17.925], [2.615, 1.786, 16.208], [4.522, 4.952, 17.696], [9.663, 5.797, 17.748], [8.142, 7.122, 17.128], [0.795, 8.308, 14.592], [4.055, 8.001, 15.35], [4.834, 0.724, 15.205], [6.157, 6.044, 16.801], [1.52, 3.97, 14.553], [3.923, 0.083, 13.494], [0.956, 6.914, 17.62], [8.025, 8.474, 15.302], [9.298, 3.726, 13.743], [4.887, 8.683, 13.435]]}, "run_times": ["melt and quench of 2 cells with the learned potential PET-MAD, 64 runs (166 atoms): 2,356 to 4,833 s each on 4 vCPUs (AMD EPYC, Intel Xeon).", "r²SCAN relaxation, 128 runs (166 atoms): 92 to 1,070 s each on 16 vCPUs (AMD EPYC, Intel Xeon).", "HSE06 single point, 4 runs (166 atoms): 469 to 972 s each on 16 vCPUs (AMD EPYC, Intel Xeon)."]}